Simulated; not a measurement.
{"film": "amorphous In–Ga oxide (In:Ga = 3:1)", "defect": "an oxygen vacancy", "method": "Plane-wave PAW DFT in VASP 6.6.1, with the potentials In_d, Ga_d_GW, Zn, O and H, at 450 eV, in a periodic amorphous cell of about 72 metal atoms, made self-consistent at the one k-point (¼, ¼, ¼). Each run begins with a rough one in PBEsol, which in a charged cell gives a BRMIX warning, as it starts from neutral atoms. Every run is a single point at a structure that r²SCAN relaxed in our DFT code, in a cell that a learned potential had quenched. A defect's structure is a minimum from a search about one site. It needn't be the lowest there, nor its charge the stable one. The cell has one defect for about 100 O, and a uniform background cancels any charge. Its O are matched to the perfect film's by the least movement, which also names any vacant site, and a distance from the defect is from the nearest of that site and its H. r²SCAN and LAK are meta-GGAs, and HSE06 is a screened hybrid. A shift is a core electron's binding energy, as XPS sees it, less its element's mean in the perfect cell. An initial-state shift has no hole, and is that of the depth of r²SCAN's 1s level, for the metals too. A shift with the hole comes from the cost in total energy of taking an electron from one atom's O 1s, In 3d, Ga 2p or Zn 2p shell and out of the cell, while the valence electrons relax, without spin, and the atoms and the other core electrons are held. That cost less the 1s level's depth is set against its mean over eight O, or two atoms of that metal, drawn at random from the perfect cell, and the difference is added to the initial-state shift. A defect's cell is aligned with the perfect one on the levels of the half of the atoms that lie furthest from the defect. The atoms described are any hydroxyl's O, the nearest metal to any H on metal and, where electrons are trapped, the nearby metal or pair of metals whose spheres gain most s electrons in r²SCAN. Beside an H, those must also match the metals that hold the electrons in our DFT code. If that leaves no O or no metal, the most changed one is added, which is that within 4 Å whose 1s level the defect moves most, up or down. In, Ga and Zn count as bonded to O within 2.65, 2.35 and 2.5 Å, and to H within 2.45, 2.2 and 2.25, and H to O within 1.3.", "film's_making": "The film is modelled by 8 cubic, periodic and stoichiometric cells of 180 atoms, with no surface and no hydrogen of their own. A learned potential cooled each from a melt, at 10 K/ps from 1,900 to 700 K, at no pressure. r²SCAN relaxed the cells to zero pressure, though a cube keeps a shear stress of about 1 GPa, and aged them: it put a vacancy (neutral, and +2) or a proton at each O, or a hydride beside each metal atom, relaxed, undid that and relaxed again, and kept any form that was over 0.04 eV lower with no O–O or metal–metal bond. A wider search can still find lower ones. A sputtered or ALD film isn't made so, and its structure may differ.", "known_errors": "An initial-state shift can have the wrong sign beside a defect: in our first 450 or so defects, r²SCAN's hole added 0.4 to 1.0 eV at a hydroxyl, and took 0.3 to 1.0 eV from a metal with trapped electrons, 0.2 ± 0.1 from a hydride's metal and 0.1 ± 0.2 from an O beside a vacancy. Beside a charged defect that was alone, with no free carriers, the shifts would be roughly 0.2 eV higher for each positive charge and lower for each negative one, which can be 100% of them, and that isn't added. The few drawn atoms leave the zero of the shifts with a hole unsure by about 0.04 eV, or 8% of a shift of 0.5 eV. In five defects' cells, a cutoff of 600 eV or four k-points moved r²SCAN's shifts by at most 0.01 eV, or 2% of their mean size. Between gases, such shifts were within about 5% of those of PySCF with all electrons, though each metal had only two or three gases. No larger cell was tried, and no second code has repeated a film.", "lab_check": "Against hydroxyls' measured O 1s shifts in eight crystalline hydroxides and oxyhydroxides, r²SCAN's were 14% (0.16 eV) off on average, mostly too small, which passes our bar of 25%. LAK's and HSE06's were 12% off. In amorphous InGaZnO₄, ZnGa₂O₄ and ZnAl₂O₄, seven separations of O 1s from a metal's line, less the same in that metal's own oxide, were 92% (0.23 eV) off in r²SCAN, which misses that bar, though the sources themselves scatter by 0.1 to 0.3 eV. The shifts of metal–metal bonds in GaSe and InSe had the right sign and were 33% too small, but are too few for a test. No shift at a vacancy or a hydride was checked.", "series": "XPS shifts: oxygen vacancies in amorphous In–Ga oxide (In:Ga = 3:1)", "cell": {"name": "cell 8, site 134", "atoms_with_no_defect": "In54 Ga18 O108", "side_Å": 13.25, "film's_density_g/cm³": 6.51}, "charge": "+2", "metals_about_the_vacant_site_in_the_perfect_film": "In3", "atoms_within_4_Å_of_the_defect_or_described_below,_by_their_numbers_in_this_cell,_xyz_in_Å": "the vacant site: 0.00 0.00 0.00; O 111: 1.92 -0.88 1.14; In 50: -0.21 2.25 -1.02; In 13: 1.24 0.85 2.08; O 153: -0.48 -1.11 -2.45; O 131: 0.47 2.54 0.91; O 138: -2.65 -1.04 0.12; In 22: -1.29 -2.33 -1.02; O 135: -2.07 1.32 -1.46; O 72: 2.53 0.86 -1.13; O 156: -0.93 0.89 2.66; Ga 69: 2.99 -0.71 -0.32; O 92: 0.60 -3.09 -0.33; In 37: 1.46 -0.06 -2.84; In 36: -2.55 -0.34 2.28; O 123: 2.40 -1.77 -1.83; O 83: 0.64 1.91 -2.90; Ga 60: -3.29 -0.04 -1.40; In 3: 1.40 -2.87 1.64; O 151: -0.39 -2.27 2.82; In 9: -1.18 3.10 2.21", "about_this_form": ["The film doesn't go back once this defect is undone, so its changes include a lasting rearrangement."], "atoms": [{"line": "O 1s of atom 83", "is": "the most changed O within 4 Å", "neighbours_(and_how_many_O_each_metal_has)": "In at 2.06 Å (5 O), In at 2.09 Å (4 O), In at 2.14 Å (6 O)", "from_the_defect_Å": 3.53, "in_the_perfect_film": "In at 2.05 Å (5 O), In at 2.11 Å (6 O), In at 2.12 Å (5 O)", "moved_from_there_Å": 0.18, "initial-state_shift_in_r²SCAN_eV": 0.43, "of_which_the_change_from_the_perfect_film_eV": 0.33, "shift_with_the_hole_eV": {"r²SCAN": 0.31, "LAK": 0.32, "HSE06": 0.35}}, {"line": "In 3d of atom 50", "is": "the most changed metal within 4 Å", "neighbours": "O at 2.07, 2.09, 2.11 and 2.12 Å; nearest metal In at 3.11 Å", "from_the_defect_Å": 2.48, "in_the_perfect_film": "O at 2.12, 2.13, 2.14, 2.21 and 2.22 Å; nearest metal In at 3.17 Å", "moved_from_there_Å": 0.37, "initial-state_shift_in_r²SCAN_eV": 0.8, "of_which_the_change_from_the_perfect_film_eV": 0.52, "shift_with_the_hole_eV": {"r²SCAN": 0.73, "LAK": 0.73, "HSE06": 0.8}}], "other_atoms_within_4_Å": {"columns": "the atom (and its neighbours), its distance from the defect in Å, its initial-state shift in r²SCAN, and the change in that from the perfect film, in eV", "rows": ["O 111 (In2Ga) 2.41 0.43 0.23", "In 13 (5 O) 2.57 0.33 0.05", "O 153 (In2Ga) 2.73 -0.04 0.26", "O 131 (In4) 2.74 0.94 0.28", "O 138 (In3Ga) 2.84 0.77 0.13", "In 22 (5 O) 2.85 0.33 0.18", "O 135 (In2Ga) 2.86 -0.15 0.20", "O 72 (In2Ga) 2.90 0.25 0.31", "O 156 (In4) 2.96 0.52 0.06", "Ga 69 (4 O) 3.09 0.07 0.15", "O 92 (In3Ga) 3.17 0.00 -0.03", "In 37 (6 O) 3.19 0.30 0.04", "In 36 (5 O) 3.44 0.67 -0.02", "O 123 (In2Ga2) 3.50 0.42 0.07", "Ga 60 (4 O) 3.57 -0.08 0.09", "In 3 (6 O) 3.59 0.15 -0.02", "O 151 (In2Ga) 3.65 0.53 0.01", "In 9 (5 O) 3.99 0.21 0.01"]}, "initial-state_shifts_in_r²SCAN_of_the_cell's_107_O": {"mean_change_from_the_perfect_film_of_the_11_within_4_Å_eV": 0.17, "greatest_eV": {"here": 0.94, "at_the_same_sites_in_the_perfect_film": 0.66}, "number_over_+0.8_eV": {"here": 1, "at_the_same_sites_in_the_perfect_film": 0}}, "rough_addition_to_the_shifts_beside_the_defect_if_it_were_alone,_with_no_background_or_free_carriers,_as_a_point_charge_in_the_film's_calculated_static_permittivity_eV": 0.34, "mean_seconds_for_one_hole_on_16_vCPUs,_with_the_last_two_starting_from_r²SCAN's_orbitals": {"the start in PBEsol": 258, "r²SCAN": 412, "LAK": 644, "HSE06": 2414}, "run_times": ["r²SCAN ground state, with core levels and field gradients, in VASP, 2 runs (179 to 180 atoms): 496 to 648 s each on 16 vCPUs (AMD EPYC).", "single points with a core hole in r²SCAN, then LAK, then HSE06, in VASP, 2 runs (179 atoms): 3,267 to 4,192 s each on 16 vCPUs (AMD EPYC, Intel Xeon).", "LAK ground state, with core levels and field gradients, in VASP (179 atoms): 812 s on 16 vCPUs (AMD EPYC).", "HSE06 ground state, with core levels and field gradients, in VASP (179 atoms): 2,881 s on 16 vCPUs (AMD EPYC)."]}